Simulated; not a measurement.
{"formula": "ZnSnAs2", "space_group": "I-42d", "property": "the elastic constants, and the bulk, shear and Young's moduli", "method": {"name": "small strains, starting from the crystal as relaxed in RPBE", "program": "our DFT code", "run_in": "RPBE", "as_run": ["Our DFT code strained the relaxed crystal, in RPBE."], "in_general": "The cell is strained slightly along each independent direction, its atoms are relaxed, and the elastic constants are read from the stresses, in the ground state's own method and magnetic order. The moduli are Hill's means for a dense polycrystal at 0 K. They say how a perfect crystal gives at first, and nothing of when it yields or breaks. Our DFT code, VASP or ABINIT gives the forces and stresses, and our own scripts fit the constants to them. Outside our DFT code they also relax the atoms, and they correct VASP's stress for its cutoff."}, "notes": ["Our DFT code strained the relaxed crystal, in RPBE."], "values": {"bulk_modulus_in_GPa": 48, "shear_modulus_in_GPa": 29, "Young's_modulus_in_GPa": 73}, "structure": {"cell": {"a": 6.006, "c": 12.044}, "sites": [["Zn", "4a", 0, 0, 0], ["Sn", "4b", 0, 0, 0.5], ["As", "8d", 0.2281, 0.25, 0.125]], "relaxed_in": "RPBE", "starting_structure": "a measured one from the Crystallography Open Database"}, "notes_on_the_results": {"notes": ["Elastic constants in GPa (atoms relaxed under strains of about 2%, x along a and y in the plane of a and b): C₁₁ = 73.8, C₁₂ = 34.5, C₁₃ = 34.4, C₃₃ = 75.7, C₄₄ = 38.0, C₆₆ = 37.8.", "A polycrystal, by Hill's mean: bulk modulus 47.8 GPa, shear modulus 29.3 GPa, Young's modulus 73.0 GPa, Poisson's ratio 0.25."]}, "run_times": {"this_calculation": ["Our DFT code, RPBE relaxation in a fixed cell for the elastic constants, 4 runs (8 atoms, 11×11×11 k-mesh): from 1.7 min to 4.1 min (both of those: 6 steps) on 16 vCPUs (Intel Xeon), summing to 10 min."]}}